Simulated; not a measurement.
{"formula": "Zr6IrPt", "space_group": "I4/mmm", "property": "Mössbauer parameters", "of": {"nucleus": "193Ir"}, "method": {"name": "r²SCAN", "program": "dft", "known_error": "These runs use's own PAW data, which differ from the ground state's."}, "notes": ["Spin–orbit coupling is left out, which can move the gradients at and beside Ir and Pt. In our tests it moved some heavy elements' by next to nothing, and Bi's in Bi₂Se₃ by over half."], "values": {"sites": {"Ir": {"isomer_shift_mm_per_s": 1.92, "quadrupole_splitting_mm_per_s": -3.08, "Vzz_1e21_V_per_m2": -20.0, "asymmetry": 0, "Vzz_axis": "along c"}}}, "structure": {"cell": {"a": 4.739, "c": 14.601}, "sites": [["Zr", "4e", 0, 0, 0.2493], ["Zr", "8g", 0, 0.5, 0.1101], ["Ir", "2a", 0, 0, 0], ["Pt", "2b", 0, 0, 0.5]], "relaxed_in": "r²SCAN", "starting_structure": "a calculated one from the Alexandria database"}, "ground_state": {"method": "r²SCAN", "program": "dft", "energy_above_hull_meV_per_atom": 84, "magnetic_order": "none"}, "notes_on_the_results": {"notes": ["The parameters are for atoms at rest. Velocities are for the γ ray of 73 keV. The splitting has the sign of eQVzz, for the ground level's tabulated quadrupole moment Q of +751 mb (Stone, IAEA, INDC(NDS)-0833, 2021).", "By Löwdin's projections in the DFT code, Ir's d orbitals hold 8.05 electrons, and dxy + dx²−y² − (dxz + dyz)/2 − dz² is +0.07, with z along the axis of Vzz. These counts move charge from anions to cations, so they compare only between sites with like neighbours, and to about 0.03 electron. A positive imbalance makes Vzz more positive, but uneven p orbitals, which aren't counted, often outweigh it.", "The isomer shift is against Ir metal, from the density at the nucleus by a straight line that is fitted to the measured shifts of 7 sites. So few sites make the known error itself unsure, and five of them are complex ions, which we calculated in salts of our own choice."]}, "run_times": {"this_property": ["r²SCAN single point with electric field gradients (8 atoms, 2,304 k-points): 56 s on 4 vCPUs (Intel Xeon).", "r²SCAN single point with electric field gradients on a coarser k-mesh as a check (8 atoms, 1,125 k-points): 60 s on 4 vCPUs (Intel Xeon).", "r²SCAN single point (8 atoms, 576 k-points): 13 s on 4 vCPUs (AMD EPYC).", "Together these used 8.6 vCPU-minutes."]}}